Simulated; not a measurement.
{"formula": "Hf4InGe7", "space_group": "I-4m2", "property": "electric field gradients and quadrupole couplings", "method": {"name": "r²SCAN", "program": "dft", "known_error": "In our tests on 74 crystals, 83 quadrupole couplings of various elements lay typically 10% from the measured ones, and within 25% four times in five, though small ones can be far off."}, "notes": ["The gradients are for atoms at rest. Vzz is the tensor's principal value of largest size. A coupling is the size of eQVzz/h, for the isotope's tabulated quadrupole moment Q (Stone, IAEA, INDC(NDS)-0833, 2021). A site's number counts its element's sites in the structure's order.", "Spin–orbit coupling is left out, which can move the gradients at and beside Hf and In. In our tests it moved some heavy elements' by next to nothing, and Bi's in Bi₂Se₃ by over half."], "values": {"sites": {"Hf1": {"Vzz_1e21_V_per_m2": -1.99, "asymmetry": 0.35, "isotope": "177Hf", "quadrupole_coupling_size_MHz": 162, "highest_NQR_line_MHz": 34.3}, "Hf2": {"Vzz_1e21_V_per_m2": -4.7, "asymmetry": 0.39, "isotope": "177Hf", "quadrupole_coupling_size_MHz": 383, "highest_NQR_line_MHz": 80.7}, "In": {"Vzz_1e21_V_per_m2": -7.17, "asymmetry": 0.0, "Vzz_axis": "along c", "isotope": "115In", "quadrupole_coupling_size_MHz": 134, "highest_NQR_line_MHz": 22.3}, "Ge1": {"Vzz_1e21_V_per_m2": -3.72, "asymmetry": 0.0, "isotope": "73Ge", "quadrupole_coupling_size_MHz": 17.6, "highest_NQR_line_MHz": 2.94}, "Ge2": {"Vzz_1e21_V_per_m2": -11.8, "asymmetry": 0.0, "isotope": "73Ge", "quadrupole_coupling_size_MHz": 55.7, "highest_NQR_line_MHz": 9.29}, "Ge3": {"Vzz_1e21_V_per_m2": -11.8, "asymmetry": 0.0, "isotope": "73Ge", "quadrupole_coupling_size_MHz": 56.1, "highest_NQR_line_MHz": 9.34}, "Ge4": {"Vzz_1e21_V_per_m2": 14.3, "asymmetry": 0.47, "isotope": "73Ge", "quadrupole_coupling_size_MHz": 67.6, "highest_NQR_line_MHz": 11.1}, "Ge5": {"Vzz_1e21_V_per_m2": 15.9, "asymmetry": 0.43, "isotope": "73Ge", "quadrupole_coupling_size_MHz": 75.1, "highest_NQR_line_MHz": 12.3}}}, "structure": {"cell": {"a": 3.814, "c": 30.062}, "sites": [["Hf", "4e", 0, 0, 0.1788], ["Hf", "4f", 0, 0.5, 0.077], ["In", "2a", 0, 0, 0], ["Ge", "2b", 0, 0, 0.5], ["Ge", "2c", 0, 0.5, 0.25], ["Ge", "2d", 0, 0.5, 0.75], ["Ge", "4e", 0, 0, 0.3443], ["Ge", "4f", 0, 0.5, 0.5947]], "relaxed_in": "r²SCAN", "starting_structure": "a guess, made by putting other elements into a structure that a learned potential had relaxed, and scaling its cell"}, "ground_state": {"method": "r²SCAN", "program": "dft", "energy_above_hull_meV_per_atom": 30, "magnetic_order": "none"}, "notes_on_the_results": {"notes": ["By Löwdin's projections, In's p orbital along the axis of Vzz holds 0.82 electrons, and the two across it 0.64 each on average. These counts move charge from anions to cations, so they compare only between sites with like neighbours, and to about 0.03 electron. In our tests an imbalance of under 0.2 electron followed the gradient poorly.", "At Hf1, Hf2, Ge1, Ge2, Ge3, Ge4 and Ge5, a coarser mesh of k-points may change the gradient by up to a quarter, or by 0.04 × 10²¹ V/m² where it is small."]}, "run_times": {"this_property": ["r²SCAN single point with electric field gradients (12 atoms, 1,152 k-points): 39 s on 16 vCPUs (Intel Xeon).", "r²SCAN single point with electric field gradients (12 atoms, 400 k-points): 97 s on 4 vCPUs (Intel Xeon).", "r²SCAN single point (12 atoms, 400 k-points): 1.9 min on 4 vCPUs (Intel Xeon).", "Together these used 25 vCPU-minutes."]}}